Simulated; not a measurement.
{"formula": "Cs3Ca2PaS6", "space_group": "C2/m", "property": "relaxed structure and formation energy", "method": {"name": "r²SCAN+rVV10", "program": "dft", "known_error": "On compounds of Pa to Cm in our tests, with or without rVV10, it missed over 50 measured formation enthalpies by 0.07 to 0.08 eV per atom and 147 volumes by 2.2% on average. Its competing phases and elements may have used any of our builds. Put on one zero, their energies agreed within 0.13 meV per atom in nine of ten, but about one magnetic run in fifty ended in another state."}, "notes": ["A learned potential took the relaxation's first steps, and DFT finished it. No distortion of lower symmetry was looked for, except any that an order of spins or orbitals brings, so the crystal may be unstable against one.", "The values with spin–orbit coupling rest on a further run, with no atom moved. All the others leave it out. With Pa to Cm we haven't tested the coupling's effect on the formation energy against measurement, and it can differ much between functionals and between programs.", "The hull is built from a list of measured and predicted phases of these elements, in the same method. Most of those were relaxed by a learned potential and then loosely by DFT, which in a few left the potential's cell as it was.", "In our tests the cohesive energies of Th to Cm missed by up to 1 eV per atom.", "A label such as Cs1 counts that element's sites, in the structure's order.", "The formation energy is relative to bcc Cs, fcc Ca, tetragonal Pa and orthorhombic S₈.", "Our list of phases has no other structure of this formula, so none was compared.", "Few compounds of Pa have been made, so a missing competing phase is likelier than usual.", "Protactinium has no stable isotope, so this crystal is radioactive.", "The gap in r²SCAN+rVV10 is typically 20 to 30% too narrow, by our tests.", "With spin–orbit coupling a gap in r²SCAN+rVV10 is usually too narrow, so it needn't be nearer the real one than the gap without."], "structure": {"cell": {"a": 7.141, "b": 12.356, "c": 8.337, "beta": 106.45}, "sites": [["Cs", "2a", 0, 0, 0], ["Cs", "4g", 0, 0.3259, 0], ["Ca", "4h", 0, 0.166, 0.5], ["Pa", "2d", 0, 0.5, 0.5], ["S", "4i", 0.2506, 0, 0.6866], ["S", "8j", 0.2172, 0.3438, 0.6828]], "relaxed_in": "r²SCAN+rVV10", "before_relaxation": {"source": "a calculated one from the Alexandria database", "space_group": "C2/m", "cell": {"a": 7.25, "b": 12.551, "c": 8.375, "beta": 106.67}, "sites": [["Cs", "2a", 0, 0, 0], ["Cs", "4g", 0, 0.3268, 0], ["Ca", "4h", 0, 0.166, 0.5], ["Pa", "2d", 0, 0.5, 0.5], ["S", "4i", 0.2518, 0, 0.6845], ["S", "8j", 0.2159, 0.3447, 0.6813]]}}, "values": {"formation_energy_eV_per_atom": -2.0, "energy_above_hull_meV_per_atom": 0, "cohesive_energy_eV_per_atom": 4.67, "band_gap_eV": 2.42, "gap_is_direct": true, "least_direct_gap_eV": 2.42, "density_g_per_cm3": 4.25, "volume_Å3_per_atom": 29.39, "magnetic_order": "none", "formation_energy_with_spin_orbit_eV_per_atom": -2.006, "band_gap_with_spin_orbit_eV": 2.29, "least_direct_gap_with_spin_orbit_eV": 2.29, "dimensions_of_bonding": 3, "is_polar": false, "nearest_neighbours_Å": {"Pa–S": 2.67, "Ca–S": 2.86, "Cs–S": 3.43}, "neighbours": {"Cs1": "6 S (4 at 3.43 and 2 at 3.56 Å)", "Cs2": "6 S (2 at 3.43, 2 at 3.46 and 2 at 3.53 Å)", "Ca": "6 S (2 at 2.86 and 4 at 2.87 Å) [CaS₆ octahedron, angles 80 to 96°]", "Pa": "6 S (4 at 2.67 and 2 at 2.68 Å) [PaS₆ octahedron]", "S1": "1 Pa at 2.68 Å, 2 Ca at 2.87 Å and 3 Cs (2 at 3.46 and 1 at 3.56 Å)", "S2": "1 Pa at 2.67 Å, 2 Ca at 2.86 and 2.87 Å and 3 Cs (2 at 3.43 and 1 at 3.53 Å)"}, "lowest_mixture_of_other_formulas": [{"formula": "Cs3PaS4", "space_group": "Cmmm", "share_of_atoms": 0.667, "formation_energy_eV_per_atom": -1.668, "structure_is_from": "Alexandria"}, {"formula": "CaS", "space_group": "Fm-3m", "share_of_atoms": 0.333, "formation_energy_eV_per_atom": -2.485, "structure_is_from": "the Materials Project"}], "energy_above_that_mixture_meV_per_atom": -59}, "notes_on_the_results": {"notes": ["Through its 6 S, Ca shares edges with 3 Ca and 3 Pa. Through its 6 S, Pa shares edges with 6 Ca. That count leaves out Cs.", "The relaxed crystal is itself among the listed phases, one from Alexandria.", "No moments survive from a start with parallel spins.", "The band gap is direct, at a point near k = (0.11, 1, 0.39). The conduction bands are as low at the zone-boundary point k = (0, 1, 0.5), to within 0.01 eV. Here k is in the reciprocal axes of the conventional cell."]}, "run_times": {"relaxation_and_ground_state": ["The learned potential PET-MAD, first guess at the structure, which DFT may not use (12 atoms): 14 s on 4 vCPUs (AMD EPYC).", "r²SCAN+rVV10 single point, 2 runs (12 atoms): 10 s (3×3×3 k-mesh) and 15 s (24 k-points, spin-polarised) on 4 vCPUs (Intel Xeon).", "r²SCAN+rVV10 single point (12 atoms, 108 k-points): 17 s on 16 vCPUs (Intel Xeon).", "r²SCAN+rVV10 relaxation (12 atoms, 24 k-points, 5 steps): 7 s on 16 vCPUs (AMD EPYC).", "r²SCAN+rVV10 single point with band energies, 2 runs (12 atoms, 24 k-points): 9 s (bands at 38 k-points) and 10 s (bands at 77 k-points) on 16 vCPUs (AMD EPYC).", "r²SCAN+rVV10+SOC single point with band energies, 2 runs (12 atoms, 3×3×3 k-mesh): 12 s (bands at 12 k-points) and 19 s (with a search for the band edges over many further k-points) on 16 vCPUs (Intel Xeon).", "Together these used 22 vCPU-minutes."]}}